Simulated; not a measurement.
{"guest": "Zr", "face": "Cu(100)", "about": "Zr in place of Cu, from the face inwards. That bears on whether it gathers at the face of a growing film of Cu, or is buried in it.", "method": "Plane-wave PAW DFT in VASP 6.6.1, with its usual datasets at 450 eV. rev-vdW-DF2 made the structures, from the proposals of the learned potential PET-MAD. RPBE, BEEF-vdW and r²SCAN+rVV10 are single points on those, with all lengths scaled to each one's own lattice. The face is an ideal one, in a small cell with no other defect, and energies are electronic unless they say otherwise. The slab is Cu63, 10.8 Å thick with its lowest 18 atoms held, in a cell of 0.59 nm² by 24.3 Å. Its k-mesh is 3×3 for structures and 7×7 for energies, which are extrapolated from a Gaussian smearing of 0.2 eV, and have a dipole correction. The slab's runs have no spin, and each state was tested for a magnet from one start in rev-vdW-DF2. Against rev-vdW-DF2's, lengths are +2.0% in RPBE, +1.6% in BEEF-vdW, -1.0% in r²SCAN+rVV10. The guest is counted from solid Zr, and the atom that it replaces from solid Cu.", "search": "One Cu atom was replaced in each of 4 of its planes. At each site, PET-MAD relaxed 32 starts up to 1.5 Å off the site, and DFT the lowest one or two that stayed within 2.4 Å of it and left the other atoms on theirs. Any structure in which whole planes of the film had slid was set aside, even if lower, since these values are for the unfaulted film. The guest may be lower between the atoms, on top of the face, or where a neighbour has filled the site, none of which is sought here, and nor is any barrier.", "known_errors": ["Our check against measurements, mostly quoted ones, had only lone atoms in pure metals, with no halogen and only two on a lattice site. It added the interstitials' zero-point energies. For the deepest H's energy against the enthalpy of solution in the bulk, in 14 cases (H), rev-vdW-DF2 was off by a mean 0.11 eV (24% of their mean size), and by 21% in the changes between them, which met our mark. The first figure is 42% in RPBE, 52% in BEEF-vdW and 23% in r²SCAN+rVV10. For the face's state against the deepest, beside the enthalpy of segregation, in 15 cases (C, S, Si and H), rev-vdW-DF2 was off by a mean 0.29 eV (23% of their mean size), and by 56% in the changes between them, which missed our mark. The first figure is 25% in RPBE, 25% in BEEF-vdW and 30% in r²SCAN+rVV10. Those on a lattice site were off by 0.70 eV (50%) and 0.75 eV (79%), against measurements that we had marked beforehand as weak.", "In random samples, the differences between a case's states and tops moved by a mean 0.01 eV (1% of their mean size) and at most 0.10 eV, in 174 cases, with two more k-points each way in rev-vdW-DF2. Lone atoms' formation energies then moved by a mean 0.01 eV (1% of their mean size) and at most 0.14 eV, in 171 cases. The Bader charges' grid wasn't tested.", "Our DFT code, a second code with its own datasets, differed on the energies between states and tops by a mean 0.02 eV (1% of their mean size) and at most 0.14 eV, in 122 cases, and in r²SCAN+rVV10 by a mean 0.02 eV (1% of their mean size) and at most 0.15 eV, in 122 cases. It didn't repeat the formation energies.", "On lattice sites, a larger slab moved those differences in rev-vdW-DF2 by a mean 0.11 eV (13% of their mean size) and at most 0.53 eV, in 18 cases, and the formation energies by a mean 0.09 eV (5% of their mean size) and at most 0.59 eV, in 20 cases.", "Between the atoms, a larger slab moved those differences in rev-vdW-DF2 by a mean 0.08 eV (4% of their mean size) and at most 0.37 eV, in 9 cases, and the formation energies by a mean 0.05 eV (4% of their mean size) and at most 0.20 eV, in 9 cases.", "With three times the starts, on the same potential, 1 of 119 states and 1 of 15 tops were new or over 0.05 eV lower."], "sites": [{"site_under_the_outermost_atoms_Å": 0.0, "the_guest_lies": "in the site", "formation_energy_eV": {"rev-vdW-DF2": 0.3, "RPBE": 0.46, "BEEF-vdW": 0.53, "r²SCAN+rVV10": 0.26, "range": "0.27 eV, 70% of their mean size", "signs": "agree"}, "energy_over_that_at_5.4_Å_eV": {"rev-vdW-DF2": 0.0, "RPBE": 0.17, "BEEF-vdW": 0.22, "r²SCAN+rVV10": -0.26, "range": "0.48 eV, 295% of their mean size", "signs": "differ"}, "in_rev-vdW-DF2": {"move_off_the_site_Å": 0.4, "height_over_the_clean_face's_outermost_atoms_Å": 0.4, "nearest_neighbours_Å": {"Cu": [2.64, 2.64, 2.64, 2.64, 2.77, 2.77, 2.78, 2.78]}, "bader_charge_e": 1.29, "largest_move_of_a_film_atom_Å": 0.08, "it_and_its_neighbours_Å": "Zr 0.00 0.00 0.40; Cu -2.62 0.00 0.03; Cu 0.00 -2.62 0.03; Cu 0.00 2.62 0.03; Cu 2.62 0.00 0.03; Cu -1.27 1.27 -1.72; Cu -1.27 -1.27 -1.72; Cu 1.27 1.27 -1.72; Cu 1.27 -1.27 -1.72"}}, {"site_under_the_outermost_atoms_Å": 1.8, "the_guest_lies": "in the site", "formation_energy_eV": {"rev-vdW-DF2": 0.17, "RPBE": 0.17, "BEEF-vdW": 0.21, "r²SCAN+rVV10": 0.37, "range": "0.20 eV, 87% of their mean size", "signs": "agree"}, "energy_over_that_at_5.4_Å_eV": {"rev-vdW-DF2": -0.13, "RPBE": -0.12, "BEEF-vdW": -0.11, "r²SCAN+rVV10": -0.15, "range": "0.04 eV, 31% of their mean size", "signs": "agree"}, "in_rev-vdW-DF2": {"move_off_the_site_Å": 0.15, "height_over_the_clean_face's_outermost_atoms_Å": -1.61, "nearest_neighbours_Å": {"Cu": [2.6, 2.6, 2.6, 2.6, 2.63, 2.63, 2.63, 2.63, 2.69, 2.69, 2.69, 2.69]}, "bader_charge_e": 1.36, "largest_move_of_a_film_atom_Å": 0.25, "it_and_its_neighbours_Å": "Zr 0.00 0.00 -1.61; Cu 0.00 2.60 -1.67; Cu -2.60 0.00 -1.67; Cu 2.60 0.00 -1.67; Cu 0.00 -2.60 -1.67; Cu -1.32 1.32 0.24; Cu -1.32 -1.32 0.24; Cu 1.32 1.32 0.24; Cu 1.32 -1.32 0.24; Cu -1.31 1.31 -3.56; Cu 1.31 1.31 -3.56; Cu -1.31 -1.31 -3.56; Cu 1.31 -1.31 -3.56"}}, {"site_under_the_outermost_atoms_Å": 3.6, "the_guest_lies": "in the site", "formation_energy_eV": {"rev-vdW-DF2": 0.4, "RPBE": 0.38, "BEEF-vdW": 0.4, "r²SCAN+rVV10": 0.62, "range": "0.24 eV, 53% of their mean size", "signs": "agree"}, "energy_over_that_at_5.4_Å_eV": {"rev-vdW-DF2": 0.09, "RPBE": 0.09, "BEEF-vdW": 0.08, "r²SCAN+rVV10": 0.11, "range": "0.03 eV, of values near zero", "signs": "agree"}, "in_rev-vdW-DF2": {"move_off_the_site_Å": 0.06, "height_over_the_clean_face's_outermost_atoms_Å": -3.5, "nearest_neighbours_Å": {"Cu": [2.61, 2.61, 2.61, 2.61, 2.65, 2.65, 2.65, 2.65, 2.69, 2.69, 2.69, 2.69]}, "bader_charge_e": 1.35, "largest_move_of_a_film_atom_Å": 0.2, "it_and_its_neighbours_Å": "Zr 0.00 0.00 -3.50; Cu 2.61 0.00 -3.46; Cu 0.00 2.61 -3.46; Cu 0.00 -2.61 -3.46; Cu -2.61 0.00 -3.46; Cu 1.32 1.32 -5.38; Cu 1.32 -1.33 -5.38; Cu -1.33 1.32 -5.38; Cu -1.33 -1.33 -5.38; Cu 1.32 1.32 -1.56; Cu 1.32 -1.32 -1.56; Cu -1.32 1.32 -1.56; Cu -1.32 -1.32 -1.56"}}, {"site_under_the_outermost_atoms_Å": 5.4, "the_guest_lies": "in the site", "formation_energy_eV": {"rev-vdW-DF2": 0.3, "RPBE": 0.29, "BEEF-vdW": 0.32, "r²SCAN+rVV10": 0.51, "range": "0.22 eV, 62% of their mean size", "signs": "agree"}, "in_rev-vdW-DF2": {"move_off_the_site_Å": 0.1, "height_over_the_clean_face's_outermost_atoms_Å": -5.26, "nearest_neighbours_Å": {"Cu": [2.61, 2.61, 2.61, 2.61, 2.66, 2.66, 2.66, 2.66, 2.67, 2.67, 2.67, 2.67]}, "bader_charge_e": 1.34, "largest_move_of_a_film_atom_Å": 0.23, "it_and_its_neighbours_Å": "Zr 0.00 0.00 -5.26; Cu 0.00 -2.61 -5.28; Cu 2.61 0.00 -5.28; Cu -2.61 0.00 -5.28; Cu 0.00 2.61 -5.28; Cu 1.32 -1.32 -3.37; Cu -1.32 -1.32 -3.37; Cu 1.32 1.32 -3.37; Cu -1.32 1.32 -3.37; Cu 1.31 -1.31 -7.18; Cu -1.31 -1.31 -7.18; Cu 1.31 1.31 -7.18; Cu -1.31 1.31 -7.18"}}], "run_times": ["rev-vdW-DF2 single points on a crystal at several volumes in VASP, 2 runs (1 to 2 atoms): 289 to 406 s each on 16 vCPUs (AMD EPYC, Intel Xeon).", "RPBE single points on a crystal at several volumes in VASP, 2 runs (1 to 2 atoms): 24 to 52 s each on 16 vCPUs (AMD EPYC, Intel Xeon).", "BEEF-vdW single points on a crystal at several volumes in VASP, 2 runs (1 to 2 atoms): 333 to 356 s each on 16 vCPUs (AMD EPYC, Intel Xeon).", "r²SCAN+rVV10 single points on a crystal at several volumes in VASP, 2 runs (1 to 2 atoms): 81 to 272 s each on 16 vCPUs (AMD EPYC).", "a search with the learned potential PET-MAD, 5 runs (63 atoms): 47 to 102 s each on 16 vCPUs (AMD EPYC, Intel Xeon).", "rev-vdW-DF2 relaxation of a slab in VASP, with the learned potential PET-MAD choosing the steps, 7 runs (63 atoms): 699 to 1,629 s each on 16 vCPUs (AMD EPYC, Intel Xeon).", "rev-vdW-DF2 single point on a slab in VASP, with Bader's charges by critic2, 5 runs (63 atoms): 1,367 to 1,620 s each on 16 vCPUs (AMD EPYC).", "RPBE, BEEF-vdW and r²SCAN+rVV10 single points on a slab in VASP, 5 runs (63 atoms): 5,183 to 9,810 s each on 16 vCPUs (AMD EPYC).", "rev-vdW-DF2 test for spin in VASP, 5 runs (63 atoms): 1,368 to 3,605 s each on 16 vCPUs (AMD EPYC, Intel Xeon)."]}